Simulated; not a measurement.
{"formula": "Na3MoO3N", "space_group": "Pmn2_1", "property": "infrared spectrum", "method": {"name": "r²SCAN, from the harmonic vibrations at Γ and the Born charges", "program": "dft", "known_error": "In our tests of r²SCAN on 200 measured infrared and Raman lines of 41 crystals, half of the frequencies were within 1.6% and nine in ten within 7%, soft ones worst, but no intensity was compared with a measurement."}, "notes": ["By symmetry, the optical modes are 10A2, seen in Raman spectra alone; and 13A1 + 9B1 + 13B2, seen in both Raman and infrared spectra.", "Only a few kinds of bond are examined in naming a mode's motion, so it may also stretch others.", "The lines are at their harmonic, transverse frequencies. Stability away from Γ wasn't calculated. Intensities are areas, averaged over directions and for a mole of the formula as it's written. A relative one has the largest as 100, and is null where symmetry forbids the line. Brackets give the direction of the field that is absorbed. Only the main shares of the kinetic energy are given.", "The remaining notes are on the crystal's structure and ground state.", "In a wide-gap oxide of Ti, V, Nb, Ta, Mo or W, the gap in r²SCAN is typically 0 to 15% below the measured edge of absorption, by our tests."], "caution": "Some of these results are doubtful; see the notes after them.", "structure": {"cell": {"a": 7.281, "b": 6.204, "c": 5.554}, "sites": [["Na", "2a", 0, 0.1697, 0], ["Na", "4b", 0.2433, 0.329, 0.4977], ["Mo", "2a", 0, 0.8282, 0.4869], ["O", "2a", 0, 0.1101, 0.585], ["O", "4b", 0.208, 0.6875, 0.5868], ["N", "2a", 0, 0.8251, 0.1758]], "relaxed_in": "r²SCAN", "starting_structure": "a measured one from the Crystallography Open Database"}, "values": {"infrared_active_lines": 35, "strongest_line_cm-1": 724, "its_intensity_km_per_mol": 814, "total_intensity_km_per_mol": 3324, "highest_polar_longitudinal_frequency_cm-1": 1018, "lines": [{"frequency_cm-1": 84, "symmetry": "A2", "relative_intensity": null, "raman_active": true, "kinetic_energy": "Mo 43%, O 31%, Na 24%"}, {"frequency_cm-1": 102, "symmetry": "A1 (∥ c)", "relative_intensity": 0, "raman_active": true, "kinetic_energy": "Mo 44%, O 31%, Na 24%"}, {"frequency_cm-1": 106, "symmetry": "B2 (∥ b)", "relative_intensity": 0, "raman_active": true, "kinetic_energy": "Mo 63%, O 19%"}, {"frequency_cm-1": 108, "symmetry": "A2", "relative_intensity": null, "raman_active": true, "kinetic_energy": "Na 59%, O 31%"}, {"frequency_cm-1": 127, "symmetry": "A1 (∥ c)", "relative_intensity": 0, "raman_active": true, "kinetic_energy": "Na 55%, N 20%, Mo 15%"}, {"frequency_cm-1": 144, "symmetry": "B1 (∥ a)", "relative_intensity": 0, "raman_active": true, "kinetic_energy": "Na 57%, O 37%"}, {"frequency_cm-1": 156, "symmetry": "B2 (∥ b)", "relative_intensity": 0, "raman_active": true, "kinetic_energy": "Na 80%, O 18%"}, {"frequency_cm-1": 165, "symmetry": "A2", "relative_intensity": null, "raman_active": true, "kinetic_energy": "Na 79%"}, {"frequency_cm-1": 179, "symmetry": "A2", "relative_intensity": null, "raman_active": true, "kinetic_energy": "Na 68%, O 17%"}, {"frequency_cm-1": 182, "symmetry": "B2 (∥ b)", "relative_intensity": 0, "raman_active": true, "kinetic_energy": "Na 64%, O 21%, N 15%"}, {"frequency_cm-1": 185, "symmetry": "B1 (∥ a)", "relative_intensity": 0, "raman_active": true, "kinetic_energy": "Na 78%"}, {"frequency_cm-1": 193, "symmetry": "A1 (∥ c)", "relative_intensity": 10, "raman_active": true, "kinetic_energy": "Na 83%"}, {"frequency_cm-1": 201, "symmetry": "B1 (∥ a)", "relative_intensity": 2, "raman_active": true, "kinetic_energy": "Na 96%"}, {"frequency_cm-1": 203, "symmetry": "A1 (∥ c)", "relative_intensity": 8, "raman_active": true, "kinetic_energy": "Na 84%"}, {"frequency_cm-1": 208, "symmetry": "B2 (∥ b)", "relative_intensity": 7, "raman_active": true, "kinetic_energy": "Na 76%"}, {"frequency_cm-1": 217, "symmetry": "B1 (∥ a)", "relative_intensity": 16, "raman_active": true, "kinetic_energy": "Na 76%"}, {"frequency_cm-1": 220, "symmetry": "A2", "relative_intensity": null, "raman_active": true, "kinetic_energy": "Na 76%"}, {"frequency_cm-1": 231, "symmetry": "A1 (∥ c)", "relative_intensity": 5, "raman_active": true, "kinetic_energy": "Na 87%"}, {"frequency_cm-1": 234, "symmetry": "B2 (∥ b)", "relative_intensity": 5, "raman_active": true, "kinetic_energy": "Na 85%"}, {"frequency_cm-1": 237, "symmetry": "A1 (∥ c)", "relative_intensity": 0, "raman_active": true, "kinetic_energy": "Na 72%, O 16%"}, {"frequency_cm-1": 247, "symmetry": "A2", "relative_intensity": null, "raman_active": true, "kinetic_energy": "O 56%, Na 40%"}, {"frequency_cm-1": 254, "symmetry": "B2 (∥ b)", "relative_intensity": 7, "raman_active": true, "kinetic_energy": "Na 83%"}, {"frequency_cm-1": 259, "symmetry": "B1 (∥ a)", "relative_intensity": 0, "raman_active": true, "kinetic_energy": "O 83%"}, {"frequency_cm-1": 267, "symmetry": "B1 (∥ a)", "relative_intensity": 2, "raman_active": true, "kinetic_energy": "O 52%, Na 41%"}, {"frequency_cm-1": 268, "symmetry": "B2 (∥ b)", "relative_intensity": 0, "raman_active": true, "kinetic_energy": "Na 60%, O 34%"}, {"frequency_cm-1": 272, "symmetry": "A1 (∥ c)", "relative_intensity": 0, "raman_active": true, "kinetic_energy": "Na 54%, O 40%"}, {"frequency_cm-1": 280, "symmetry": "A2", "relative_intensity": null, "raman_active": true, "kinetic_energy": "O 56%, Na 40%"}, {"frequency_cm-1": 338, "symmetry": "A1 (∥ c)", "relative_intensity": 1, "raman_active": true, "kinetic_energy": "O 88%"}, {"frequency_cm-1": 352, "symmetry": "B2 (∥ b)", "relative_intensity": 11, "raman_active": true, "kinetic_energy": "O 87%"}, {"frequency_cm-1": 353, "symmetry": "B1 (∥ a)", "relative_intensity": 8, "raman_active": true, "kinetic_energy": "O 83%"}, {"frequency_cm-1": 357, "symmetry": "A1 (∥ c)", "relative_intensity": 8, "raman_active": true, "kinetic_energy": "O 80%"}, {"frequency_cm-1": 362, "symmetry": "A2", "relative_intensity": null, "raman_active": true, "kinetic_energy": "O 88%"}, {"frequency_cm-1": 376, "symmetry": "B2 (∥ b)", "relative_intensity": 0, "raman_active": true, "kinetic_energy": "O 81%"}, {"frequency_cm-1": 414, "symmetry": "B2 (∥ b)", "relative_intensity": 5, "raman_active": true, "kinetic_energy": "N 66%, O 24%"}, {"frequency_cm-1": 420, "symmetry": "A1 (∥ c)", "relative_intensity": 0, "raman_active": true, "kinetic_energy": "N 63%, O 28%"}, {"frequency_cm-1": 432, "symmetry": "B1 (∥ a)", "relative_intensity": 5, "raman_active": true, "kinetic_energy": "N 70%, O 21%"}, {"frequency_cm-1": 436, "symmetry": "A2", "relative_intensity": null, "raman_active": true, "kinetic_energy": "N 69%, O 22%"}, {"frequency_cm-1": 724, "symmetry": "B1 (∥ a)", "relative_intensity": 100, "raman_active": true, "kinetic_energy": "O 78%, Mo 21%", "motion": "stretches Mo–O"}, {"frequency_cm-1": 733, "symmetry": "A1 (∥ c)", "relative_intensity": 0, "raman_active": true, "kinetic_energy": "O 78%, Mo 22%", "motion": "stretches Mo–O"}, {"frequency_cm-1": 757, "symmetry": "B2 (∥ b)", "relative_intensity": 83, "raman_active": true, "kinetic_energy": "O 80%, Mo 20%", "motion": "stretches Mo–O"}, {"frequency_cm-1": 762, "symmetry": "A2", "relative_intensity": null, "raman_active": true, "kinetic_energy": "O 78%, Mo 21%", "motion": "stretches Mo–O"}, {"frequency_cm-1": 773, "symmetry": "A1 (∥ c)", "relative_intensity": 68, "raman_active": true, "kinetic_energy": "O 87%", "motion": "stretches Mo–O"}, {"frequency_cm-1": 789, "symmetry": "B2 (∥ b)", "relative_intensity": 0, "raman_active": true, "kinetic_energy": "O 90%", "motion": "stretches Mo–O"}, {"frequency_cm-1": 978, "symmetry": "A1 (∥ c)", "relative_intensity": 57, "raman_active": true, "kinetic_energy": "N 83%", "motion": "stretches Mo–N"}, {"frequency_cm-1": 987, "symmetry": "B2 (∥ b)", "relative_intensity": 0, "raman_active": true, "kinetic_energy": "N 85%", "motion": "stretches Mo–N"}]}, "ground_state": {"method": "r²SCAN", "program": "dft", "energy_above_hull_meV_per_atom": 0, "magnetic_order": "none"}, "notes_on_the_results": {"notes": ["The second strongest line, at 757 cm⁻¹, is 83% as strong as the strongest, so a small error could make them change places.", "The Born charges, as means over directions and each element's atoms, are 1.08 for Na, 3.06 for Mo, −1.58 for O and −1.57 for N. A line's dipole needn't follow from the mean Born charges, since their principal values run from −2.95 to −0.83 for O and from −3.01 to −0.80 for N."]}, "run_times": {"this_property": ["r²SCAN DFPT Γ-point phonons, permittivity and Born charges with their ground state (16 atoms, 36 k-points, further k-points of its own for the field's response): 26 s on 16 vCPUs (AMD EPYC)."]}}